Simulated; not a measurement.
{"formula": "K2WBr4Cl2", "space_group": "C2/m", "property": "effective masses", "method": {"name": "r²SCAN+U+rVV10 without spin–orbit coupling or phonons, as the bare bands' conductivity masses, averaged over each edge's carriers at 300 K", "program": "The DFT code and BoltzTraP2 26.3.1"}, "notes": ["A carrier's mass is the harmonic mean over directions.", "The distance to the next band is the least at one k-point, among the states within 0.1 eV of the edge.", "The masses are averaged over magnetic domains.", "Spin–orbit coupling on its heavy atoms can change the masses markedly.", "The moments are held in their order, which a real crystal may have lost at 300 K. Another order, even of nearly the same energy, can halve or double a heavy mass.", "These masses can depend strongly on the U, and with the same U two codes differed by a quarter in one of our tests. Real carriers in such a crystal may hop as small polarons, which are left out.", "The remaining notes are on the crystal's structure and ground state.", "The magnetic orders were compared without spin–orbit coupling, which is strong on W, and can change which is lowest.", "r²SCAN+U+rVV10 can choose the wrong magnetic order, or give one to a crystal that really has none."], "caution": "Some of these results are doubtful; see the notes after them.", "structure": {"cell": {"a": 12.202, "b": 7.336, "c": 7.517, "beta": 128.8}, "sites": [["K", "4i", 0.2487, 0, 0.7727], ["W", "2a", 0, 0, 0], ["Br", "8j", 0.0319, 0.2451, 0.2723], ["Cl", "4i", 0.2456, 0, 0.1948]], "relaxed_in": "r²SCAN+U+rVV10 (U = 3 eV on W)", "starting_structure": "a calculated one, made by putting other elements into a structure from the Materials Project or the Crystallography Open Database and relaxing it with the learned potential PET-OMat"}, "values": {"electron_mass_mₑ": 5.1, "electron_masses_by_direction_mₑ": {"at 21° from the normal to the ab plane": 3.4, "along b": 6.0, "at 2° from [10−1]": 8.1}, "electron_density_of_states_mass_mₑ": 4.1, "effective_density_of_conduction_states_at_300_K_per_cm3": 2.1e+20, "distance_to_the_next_conduction_band_of_its_spin_eV": 0.99, "hole_mass_mₑ": 2.7, "hole_masses_by_direction_mₑ": {"at 11° from the normal to the bc plane": 1.6, "at 11° from c": 3.9, "along b": 3.9}, "hole_density_of_states_mass_mₑ": 2.5, "effective_density_of_valence_states_at_300_K_per_cm3": 9.7e+19, "distance_to_the_next_valence_band_of_its_spin_eV": 0.22}, "ground_state": {"method": "r²SCAN+U+rVV10", "program": "dft", "energy_above_hull_meV_per_atom": 1, "magnetic_order": "antiferromagnetic"}, "notes_on_the_results": {"notes": ["The magnetic cell is twice as large as the crystal's primitive cell. That folds the bands, so the next band can be the same one, brought from another wavevector.", "The remaining notes are on the crystal's structure and ground state.", "The gap in r²SCAN+U+rVV10 may be too narrow, but a U on Mo or W can also open a gap in a crystal that is really a metal."], "on_the_method": {"known_error": "We have no test on magnets or on bands as narrow as its electrons', whose masses depend strongly on the functional and the U, and whose real carriers often hop as small polarons."}}, "run_times": {"this_property": ["r²SCAN+U+rVV10 single point with band energies, 5 runs (18 atoms, 72 k-points, spin-polarised): from 23 s (bands at 71 k-points) to 2.4 min (bands at 320 k-points) on 16 vCPUs, summing to 5.5 min.", "BoltzTraP2, band interpolation and Boltzmann transport (18 atoms, 6 bands, 378 irreducible k-points): 4 s on 4 vCPUs (AMD EPYC).", "Together these used 88 vCPU-minutes."]}}